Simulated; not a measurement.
{"formula": "C13H15NO6", "space_group": "P2_1", "property": "electric field gradients and quadrupole couplings", "method": {"name": "r²SCAN+rVV10", "program": "dft", "known_error": "In our tests on 74 crystals, 83 quadrupole couplings of various elements lay typically 10% from the measured ones, and within 25% four times in five, though small ones can be far off."}, "notes": ["The gradients are for atoms at rest. Vzz is the tensor's principal value of largest size. A coupling is the size of eQVzz/h, for the isotope's tabulated quadrupole moment Q (Stone, IAEA, INDC(NDS)-0833, 2021). A site's number counts its element's sites in the structure's order.", "Our tests had no ²H, and no ¹⁴N in a molecule. Where water or a CH₃, NH₃ or NH₄ group turns, a measured coupling is an average, and can be far smaller.", "The remaining notes are on the crystal's structure and ground state.", "In a crystal of molecules, the gap in r²SCAN+rVV10 was typically 35 to 45% narrower than by G₀W₀ in our tests."], "caution": "Some of these results are doubtful; see the notes after them.", "values": {"sites": {"C1": {"Vzz_1e21_V_per_m2": 0.75, "asymmetry": 0.9}, "C2": {"Vzz_1e21_V_per_m2": 2.52, "asymmetry": 0.33}, "C3": {"Vzz_1e21_V_per_m2": -3.8, "asymmetry": 0.76}, "C4": {"Vzz_1e21_V_per_m2": -3.99, "asymmetry": 0.79}, "C5": {"Vzz_1e21_V_per_m2": 3.27, "asymmetry": 0.62}, "C6": {"Vzz_1e21_V_per_m2": 3.69, "asymmetry": 0.18}, "C7": {"Vzz_1e21_V_per_m2": 0.93, "asymmetry": 0.98}, "C8": {"Vzz_1e21_V_per_m2": -1.13, "asymmetry": 0.92}, "C9": {"Vzz_1e21_V_per_m2": 3.29, "asymmetry": 0.11}, "C10": {"Vzz_1e21_V_per_m2": 1.82, "asymmetry": 0.55}, "C11": {"Vzz_1e21_V_per_m2": -1.02, "asymmetry": 0.73}, "C12": {"Vzz_1e21_V_per_m2": 2.83, "asymmetry": 0.09}, "C13": {"Vzz_1e21_V_per_m2": 2.89, "asymmetry": 0.23}, "H1": {"Vzz_1e21_V_per_m2": 2.54, "asymmetry": 0.05, "isotope": "2H", "quadrupole_coupling_size_MHz": 0.175, "highest_NQR_line_MHz": 0.133}, "H2": {"Vzz_1e21_V_per_m2": 2.77, "asymmetry": 0.04, "isotope": "2H", "quadrupole_coupling_size_MHz": 0.191, "highest_NQR_line_MHz": 0.146}, "H3": {"Vzz_1e21_V_per_m2": 2.79, "asymmetry": 0.03, "isotope": "2H", "quadrupole_coupling_size_MHz": 0.193, "highest_NQR_line_MHz": 0.146}, "H4": {"Vzz_1e21_V_per_m2": 2.6, "asymmetry": 0.06, "isotope": "2H", "quadrupole_coupling_size_MHz": 0.179, "highest_NQR_line_MHz": 0.137}, "H5": {"Vzz_1e21_V_per_m2": 2.86, "asymmetry": 0.06, "isotope": "2H", "quadrupole_coupling_size_MHz": 0.197, "highest_NQR_line_MHz": 0.151}, "H6": {"Vzz_1e21_V_per_m2": 2.68, "asymmetry": 0.01, "isotope": "2H", "quadrupole_coupling_size_MHz": 0.185, "highest_NQR_line_MHz": 0.14}, "H7": {"Vzz_1e21_V_per_m2": 2.84, "asymmetry": 0.05, "isotope": "2H", "quadrupole_coupling_size_MHz": 0.196, "highest_NQR_line_MHz": 0.15}, "H8": {"Vzz_1e21_V_per_m2": 2.57, "asymmetry": 0.02, "isotope": "2H", "quadrupole_coupling_size_MHz": 0.177, "highest_NQR_line_MHz": 0.134}, "H9": {"Vzz_1e21_V_per_m2": 2.75, "asymmetry": 0.02, "isotope": "2H", "quadrupole_coupling_size_MHz": 0.19, "highest_NQR_line_MHz": 0.143}, "H10": {"Vzz_1e21_V_per_m2": 3.92, "asymmetry": 0.11, "isotope": "2H", "quadrupole_coupling_size_MHz": 0.271, "highest_NQR_line_MHz": 0.211}, "H11": {"Vzz_1e21_V_per_m2": 2.94, "asymmetry": 0.17, "isotope": "2H", "quadrupole_coupling_size_MHz": 0.203, "highest_NQR_line_MHz": 0.161}, "H12": {"Vzz_1e21_V_per_m2": 2.88, "asymmetry": 0.06, "isotope": "2H", "quadrupole_coupling_size_MHz": 0.199, "highest_NQR_line_MHz": 0.152}, "H13": {"Vzz_1e21_V_per_m2": 3.51, "asymmetry": 0.13, "isotope": "2H", "quadrupole_coupling_size_MHz": 0.243, "highest_NQR_line_MHz": 0.19}, "H14": {"Vzz_1e21_V_per_m2": 2.9, "asymmetry": 0.06, "isotope": "2H", "quadrupole_coupling_size_MHz": 0.201, "highest_NQR_line_MHz": 0.153}, "H15": {"Vzz_1e21_V_per_m2": 2.74, "asymmetry": 0.01, "isotope": "2H", "quadrupole_coupling_size_MHz": 0.189, "highest_NQR_line_MHz": 0.142}, "O1": {"Vzz_1e21_V_per_m2": -22.6, "asymmetry": 0.58, "isotope": "17O", "quadrupole_coupling_size_MHz": 14.0, "highest_NQR_line_MHz": 3.97}, "O2": {"Vzz_1e21_V_per_m2": 15.3, "asymmetry": 0.26, "isotope": "17O", "quadrupole_coupling_size_MHz": 9.48, "highest_NQR_line_MHz": 2.81}, "O3": {"Vzz_1e21_V_per_m2": -15.0, "asymmetry": 0.04, "isotope": "17O", "quadrupole_coupling_size_MHz": 9.3, "highest_NQR_line_MHz": 2.79}, "O4": {"Vzz_1e21_V_per_m2": 15.6, "asymmetry": 0.93, "isotope": "17O", "quadrupole_coupling_size_MHz": 9.64, "highest_NQR_line_MHz": 2.58}, "O5": {"Vzz_1e21_V_per_m2": -14.3, "asymmetry": 0.74, "isotope": "17O", "quadrupole_coupling_size_MHz": 8.85, "highest_NQR_line_MHz": 2.44}, "O6": {"Vzz_1e21_V_per_m2": -22.4, "asymmetry": 0.57, "isotope": "17O", "quadrupole_coupling_size_MHz": 13.9, "highest_NQR_line_MHz": 3.93}, "N": {"Vzz_1e21_V_per_m2": -3.09, "asymmetry": 0.0, "Vzz_axis": "at 62° to its shortest bond (to O)", "isotope": "14N", "quadrupole_coupling_size_MHz": 1.53, "highest_NQR_line_MHz": 1.15}}}, "structure": {"cell": {"a": 5.198, "b": 7.794, "c": 14.515, "beta": 95.76}, "sites": [["C", "2a", 0.0297, 0.0006, 0.4241], ["C", "2a", 0.0521, 0.5798, 0.9971], ["C", "2a", 0.0674, 0.571, 0.9023], ["C", "2a", 0.1056, 0.1931, 0.2419], ["C", "2a", 0.1011, 0.3338, 0.609], ["C", "2a", 0.1164, 0.3322, 0.7161], ["C", "2a", 0.1204, 0.6567, 0.6154], ["C", "2a", 0.1477, 0.6534, 0.7209], ["C", "2a", 0.2426, 0.5, 0.0559], ["C", "2a", 0.2663, 0.4858, 0.864], ["C", "2a", 0.266, 0.485, 0.7606], ["C", "2a", 0.4452, 0.4148, 0.0198], ["C", "2a", 0.4568, 0.4084, 0.9247], ["H", "2a", -0.0174, 0.2237, 0.5839], ["H", "2a", 0.0471, 0.0018, 0.4997], ["H", "2a", 0.022, 0.7744, 0.5913], ["H", "2a", 0.0807, 0.8235, 0.2641], ["H", "2a", 0.1075, 0.1479, 0.9771], ["H", "2a", 0.2267, 0.0014, 0.4037], ["H", "2a", 0.234, 0.5051, 0.13], ["H", "2a", 0.2786, 0.7563, 0.7476], ["H", "2a", 0.3138, 0.6596, 0.5921], ["H", "2a", 0.3743, 0.4511, 0.3667], ["H", "2a", 0.4216, 0.2097, 0.5806], ["H", "2a", 0.3845, 0.843, 0.1033], ["H", "2a", 0.4069, 0.4472, 0.4744], ["H", "2a", 0.4058, 0.853, 0.9342], ["H", "2a", 0.4635, 0.477, 0.7417], ["O", "2a", 0.098, 0.0472, 0.7634], ["O", "2a", 0.133, 0.1489, 0.1534], ["O", "2a", 0.2876, 0.2638, 0.2847], ["O", "2a", 0.3488, 0.3272, 0.5766], ["O", "2a", 0.425, 0.5207, 0.4209], ["O", "2a", 0.477, 0.1584, 0.7555], ["N", "2a", 0.2411, 0.1669, 0.749]], "relaxed_in": "r²SCAN+rVV10", "starting_structure": "a measured one from the Crystallography Open Database"}, "ground_state": {"method": "r²SCAN+rVV10", "program": "dft", "energy_above_hull_meV_per_atom": 263, "magnetic_order": "none"}, "notes_on_the_results": {"notes": ["Among the atoms of N, Vzz lies along 2 different directions.", "By Löwdin's projections, N's p orbital along the axis of Vzz holds 1.14 electrons, and the two across it 1.05 each on average. These counts move charge from anions to cations, so they compare only between sites with like neighbours, and to about 0.03 electron. In our tests an imbalance of under 0.2 electron followed the gradient poorly.", "Where the asymmetry is near 1, Vzz's sign and axis say little."]}, "run_times": {"this_property": ["r²SCAN+rVV10 single point with electric field gradients (70 atoms, 72 k-points): 39 s on 16 vCPUs (Intel Xeon).", "r²SCAN+rVV10 single point (70 atoms, 72 k-points): 78 s on 16 vCPUs (Intel Xeon).", "Together these used 31 vCPU-minutes."]}}